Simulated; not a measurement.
{"formula": "LaAg2Si2", "space_group": "P4/nmm", "property": "orbital make-up of the electronic states", "method": {"name": "r²SCAN, with Löwdin's projections of the states", "program": "our DFT code", "known_error": "In our tests on 61 crystals, our DFT code and VASP agreed within 0.05 eV on a centre and 1 point on a share nine times in ten, but another choice of orbitals often changes a share by 10 to 60% of itself, and typically moves a centre by 0.1 eV, or by 0.3 for an early metal's d and 0.7 for a metal's p."}, "notes": ["Our DFT code projects the states on free atoms' orbitals, made orthogonal by Löwdin's method, and our own script averages over energy, so counts and shares are approximate.", "A shell's centre is the mean energy of the middle 80% of its filled states, over all its element's atoms, and its marks are the means around their 10% and 90% points. Its count includes its share of the bonds, so a formally empty shell has one too.", "Energies are from the Fermi level, and states are counted down to −12 eV, or −17 for La 5d and Si 3p. A shell may have gaps between its marks, so its centre is a mean and needn't be a level. Weight in a distant band can pull a mark far out, and the centre too.", "Densities of states are of both spins, and are converged to about 5%, except beside narrow peaks and in dips. Those at the Fermi level are averaged over about 0.1 eV, so beside a steep edge they take in its tail.", "The rest of the states lies in shells that aren't named, such as most elements' outer s, or in no orbital, as between the atoms. Most metals' empty p shells aren't projected on, so their neighbours' counts and shares take in part of that weight.", "The d shell of La is wide enough to take in part of the neighbours' states, so its weight in the filled states and at the Fermi level can be too high.", "The f shell of La is empty in the free atom, so its count is mixed in from other states, and its weight in the filled states and at the Fermi level depends much on the projection."], "values": {"filled_shells": {"La 5d": {"electrons_per_atom": 2.2, "centre_eV": -2.51, "lower_mark_eV": -7.5, "upper_mark_eV": -0.4}, "La 4f": {"electrons_per_atom": 0.2, "centre_eV": -1.77, "lower_mark_eV": -6.0, "upper_mark_eV": -0.2}, "Ag 4d": {"electrons_per_atom": 9.7, "centre_eV": -5.65, "lower_mark_eV": -6.7, "upper_mark_eV": -4.2}, "Si 3p": {"electrons_per_atom": 3.1, "centre_eV": -2.96, "lower_mark_eV": -6.5, "upper_mark_eV": -0.6}}, "states_at_the_fermi_level_per_eV_per_atom": 0.32, "mean_states_per_eV_per_atom_in_ranges_from_the_fermi_level": {"−1.5 to 0 eV": 0.48, "−0.3 to 0 eV": 0.38, "0 to 0.3 eV": 0.32, "0 to 1.5 eV": 0.29}, "shares_at_the_fermi_level_percent": {"Si 3p": 45, "La 5d": 28, "Ag 4d": 11, "La 4f": 5, "the rest": 11}, "states_at_the_fermi_level_per_eV_per_atom_of_its_element": {"La 5d": 0.45, "La 4f": 0.085, "Ag 4d": 0.087, "Si 3p": 0.36}}, "structure": {"origin_choice": 2, "cell": {"a": 4.383, "c": 10.449}, "sites": [["La", "2c", 0.25, 0.25, 0.2543], ["Ag", "2a", 0.75, 0.25, 0], ["Ag", "2c", 0.25, 0.25, 0.626], ["Si", "2b", 0.75, 0.25, 0.5], ["Si", "2c", 0.25, 0.25, 0.865]], "relaxed_in": "r²SCAN", "starting_structure": "a guess, made by putting other elements into a known structure and scaling its cell"}, "ground_state": {"method": "r²SCAN", "program": "our DFT code", "energy_above_hull_meV_per_atom": 139, "magnetic_order": "none"}, "notes_on_the_results": {"notes": ["Within 1.5 eV of the Fermi level the density of states, per eV and atom and averaged over about 0.1 eV, is highest (0.60) at −1.40 eV. Within 1.5 eV of the Fermi level it is lowest (0.24) at +0.95 eV.", "The remaining notes are on the crystal's structure and ground state.", "The crystal lies 139 meV per atom above another structure of this formula, a measured one (COD 1509662) in space group I4/mmm."]}, "run_times": {"this_property": ["Our DFT code, r²SCAN single point with density of states (10 atoms, 256 k-points, 1,575-point k-mesh for the density of states): 11 s on 16 vCPUs (AMD EPYC)."]}}